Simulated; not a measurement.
{"formula": "LaAg2BiO2Se2", "space_group": "P4mm", "property": "Seebeck coefficient against doping and temperature", "of": {"carriers": "electrons"}, "method": {"name": "Boltzmann equation at a constant relaxation time, on HSE06's bands with spin–orbit coupling, as our own script fitted them to its levels and r²SCAN's", "program": "The DFT code and BoltzTraP2 26.3.1", "known_error": "In our tests on 16 doped crystals with gaps under 1 eV in r²SCAN, it missed 66 measured coefficients by 20 μV/K in the median, and nine in ten by under 70. Our checks add no k-points between the lines that a note describes, so a value can occasionally be off by several times what they show, above all where many bands cross near an edge, as in a supercell."}, "notes": ["Each mass is that of one parabolic band with as many electrons and the same conductivity or Seebeck coefficient. Those are of the electrons alone, and count the undoped crystal's own among them.", "The values without an axis are for grains of all orientations side by side.", "While one sign of carrier conducts, the coefficient depends on how the relaxation time changes with energy, and not on its length. The second set of values has scattering in proportion to the density of states, which in doped crystals missed measurements by more, nearly always falling short, and sometimes had the wrong sign.", "The highest power factor is sought among the dopings of 10¹⁷ to 10²¹ per cm³ that give the coefficient the carriers' own sign, and leave the Fermi level within 0.5 eV of the gap.", "Doping only moves the Fermi level in the static crystal's bands, which is crude at 10²¹ per cm³. Phonon drag and polarons are left out, and whether the crystal can be so doped or so heated isn't calculated.", "The remaining notes are on the crystal's structure and ground state.", "The ground state's two gaps alone don't show whether spin–orbit coupling has inverted the bands.", "r²SCAN puts Cu's and Ag's filled d levels too high, so such a compound's gap is typically 0.6 to 1.1 eV too narrow, and can close.", "With spin–orbit coupling a gap in r²SCAN is usually too narrow, unless the bands are inverted, so it needn't be nearer the real one than the gap without."], "caution": "Some of these results are doubtful; see the notes after them.", "values": {"net_doping_per_cm3": [1e+18, 1e+19, 1e+20, 1e+21], "seebeck_coefficient_microvolt_per_K": {"300 K": [-321, -140, -39, null], "600 K": [-410, -219, -77, null], "900 K": [-431, -271, -109, null]}, "seebeck_coefficient_with_scattering_by_density_of_states_microvolt_per_K": {"300 K": [-277, -101, -13, null], "600 K": [-357, -168, -33, null], "900 K": [-397, -213, -57, null]}, "seebeck_coefficient_by_axis_microvolt_per_K": {"a": {"300 K": [-322, -140, -40, null], "600 K": [-411, -220, -79, null], "900 K": [-431, -274, -112, null]}, "c": {"300 K": [-315, -138, -30, null], "600 K": [-403, -212, -55, null], "900 K": [-430, -254, -76, null]}}, "conductivity_over_relaxation_time_1e18_per_ohm_m_s": {"300 K": [0.12, 1.2, 9.9, null], "600 K": [0.11, 1.1, 9.6, null], "900 K": [0.12, 1.1, 9.1, null]}, "conductivity_over_relaxation_time_by_axis_1e18_per_ohm_m_s": {"a": {"300 K": [0.16, 1.6, 13, null], "600 K": [0.15, 1.5, 13, null], "900 K": [0.16, 1.4, 12, null]}, "c": {"300 K": [0.045, 0.44, 3.3, null], "600 K": [0.042, 0.41, 3.0, null], "900 K": [0.041, 0.36, 2.7, null]}}, "undoped_seebeck_coefficient_microvolt_per_K": {"600 K": -480, "900 K": -342}, "undoped_seebeck_coefficient_with_scattering_by_density_of_states_microvolt_per_K": {"600 K": -750, "900 K": -490}, "undoped_seebeck_coefficient_by_axis_microvolt_per_K": {"a": {"600 K": -455, "900 K": -329}, "c": {"600 K": -688, "900 K": -448}}, "undoped_conductivity_over_relaxation_time_1e18_per_ohm_m_s": {"600 K": 0.0013, "900 K": 0.045}, "undoped_conductivity_over_relaxation_time_by_axis_1e18_per_ohm_m_s": {"a": {"600 K": 0.0018, "900 K": 0.061}, "c": {"600 K": 0.00042, "900 K": 0.014}}, "undoped_carriers_of_each_sign_per_cm3": {"600 K": 9500000000000000.0, "900 K": 3.6e+17}, "fermi_level_above_the_conduction_band_bottom_eV": {"300 K": [-0.03, 0.05, 0.27, null], "600 K": [-0.12, 0.02, 0.26, null], "900 K": [-0.22, -0.04, 0.24, null]}, "conductivity_mass_in_electron_masses": {"300 K": [0.24, 0.24, 0.29, null], "600 K": [0.25, 0.25, 0.29, null], "900 K": [0.26, 0.27, 0.31, null]}, "seebeck_mass_in_electron_masses": {"300 K": [0.26, 0.26, 0.28, null], "600 K": [0.26, 0.26, 0.29, null], "900 K": [0.27, 0.27, 0.29, null]}, "highest_power_factor_over_relaxation_time_1e10_W_per_m_K2_s": {"300 K": 2.3, "600 K": 6.4, "900 K": 11}, "doping_at_that_power_factor_per_cm3": {"300 K": 1e+19, "600 K": 3e+19, "900 K": 6e+19}, "seebeck_coefficient_at_that_power_factor_microvolt_per_K": {"300 K": -132, "600 K": -137, "900 K": -138}, "gap_of_these_bands_eV": 0.92}, "structure": {"cell": {"a": 4.066, "c": 9.49}, "sites": [["Ag", "2c", 0.5, 0, 0], ["La", "1a", 0, 0, 0.3693], ["Bi", "1b", 0.5, 0.5, 0.6255], ["O", "2c", 0.5, 0, 0.5044], ["Se", "1a", 0, 0, 0.8064], ["Se", "1b", 0.5, 0.5, 0.204]], "relaxed_in": "r²SCAN", "starting_structure": "a calculated one from the Open Quantum Materials Database"}, "ground_state": {"method": "r²SCAN", "program": "dft", "energy_above_hull_meV_per_atom": 11, "magnetic_order": "none"}, "notes_on_the_results": {"notes": ["The bands are r²SCAN's, corrected by a fit to HSE06's own levels at 40 k-points. Near the edges the fit misses a point that is left out of it by about 3 meV, on average.", "The bands have a gap of 0.92 eV, against a gap of 0.54 eV in r²SCAN with spin–orbit coupling. HSE06 was made self-consistent on a thin k-mesh, which can widen a narrow gap by about 0.05 eV. HSE06 places f bands only roughly, so these results would be unreliable if the narrow f bands of La lay near a band edge, which this calculation doesn't tell.", "Within 0.3 eV of their bottom, the conduction bands have minima at Z (one valley). Valleys with a barrier of under 15 meV between them count as one. Where two bands cross, the interpolation can make the crossing look like a valley.", "The sums count the calculated bands' states within 1.2 eV of the band edges, with BoltzTraP2's limit on the Fermi function's argument (fd._FD_XMAX) set to 60. For the second set, our script finds the mean squared velocity at each energy in bins of 0.005 meV, on up to eight randomly shifted k-meshes.", "BoltzTraP2 interpolated the bands from 819 k-points that symmetry leaves distinct, and misses further points near the edges by about 1 meV. The crystal's lattice planes lie up to 9.5 Å apart, so each k-point near a band edge was put on a line of 16 across the zone, at right angles to those planes. As a check, the sums were repeated with lines of half as many, and with a Fourier series that is smoother from one line to the next, each time with other random shifts. That changes the given tables of Seebeck coefficients and conductivities by 2% or less, with a coefficient's size taken as at least 86 μV/K and at most 500.", "The undoped crystal's own electrons and holes change the coefficient by 10 μV/K or more up to 10¹⁸ per cm³ at 900 K, and the second set's often at heavier doping and lower temperature too. Those values hang on the gap, and on giving electrons and holes the same relaxation time.", "The undoped values hang on the gap, and the coefficient above all on the assumption that electrons and holes have the same relaxation time. At 600 K they hold only for a perfect crystal, since a real one's defects can outnumber so few carriers. At 300 K so few carriers cross the gap that they aren't given.", "A null Seebeck coefficient at one doping is where the Fermi level would lie over 0.5 eV beyond the gap, which wasn't calculated."]}, "run_times": {"this_property": ["r²SCAN+SOC single point with band energies, 5 runs (8 atoms, 147 k-points): from 9 s (bands at 40 k-points) to 30 s (bands at 132 k-points) on 16 vCPUs (AMD EPYC), summing to 83 s.", "r²SCAN+SOC single point with band energies (8 atoms, 147 k-points, bands at 7 k-points): 37 s on 4 vCPUs (Intel Xeon).", "Gaussian-process model of a hybrid's correction to the bands, 3 runs: 1 s each on 4 vCPUs (AMD EPYC), summing to 3 s.", "HSE06+SOC single point with band energies, 2 runs (8 atoms, 32 k-points, light settings): 68 s (bands at 12 k-points) and 2.1 min (bands at 18 k-points) on 16 vCPUs.", "r²SCAN+SOC single point with band energies, 4 runs (8 atoms, 147 k-points): from 80 s to 82 s (both of those: bands at 140 k-points) on 16 vCPUs (Intel Xeon), summing to 5.4 min.", "BoltzTraP2, band interpolation and Boltzmann transport, 3 runs (8 atoms, 10 bands): from 29 s to 38 s (both of those: 819 irreducible k-points) on 4 vCPUs (AMD EPYC), summing to 1.7 min.", "BoltzTraP2, band interpolation and search for valleys (8 atoms, 10 bands, 266 irreducible k-points): 11 s on 4 vCPUs (AMD EPYC).", "Together these used 2.8 vCPU-hours."]}}